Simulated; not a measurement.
{"material": "amorphous SiO₂/largely crystalline HfO₂ with an oxide layer of 75% Ta and 25% Cs", "family": "dipole layers between amorphous silica and largely crystalline hafnia", "design": {"dopant": "Ta", "codopant": "Cs", "share": 25}, "added_cations_1e14_per_cm2": {"Cs": 1.81, "Ta": 5.44}, "method": "Learned potentials made this structure. NEP89 quenched the two films, and PET-MAD relaxed them, and then, with every mass set to 25 u, melted the middle of the stack at 5000 K, held it at 3200 K for 4.5 ps, cooled it to 1400 K in 9 ps and then to 100 K, and relaxed it. r²SCAN at 500 eV (PAW, Γ point, dipole correction) then relaxed it for up to 12 steps, towards 0.12 eV/Å. Atoms tagged 0 stayed where the potentials put them, and those tagged 2 moved as one body. The undoped stacks' and crystalline oxides' values were calculated beforehand in the DFT code, with the same PAW files. A threshold shift is the vacuum step of a blank, which is the same stack with a layer of HfO₂, less this stack's.", "check_against_measurements": "This method missed its check: for six elements, differences between mean shifts were 0.32 V off, where 0.25 was allowed and predicting no change gives 0.44. That supports a large change's direction, and not its size. The other quantities are unchecked. No measured shift was compared for Cs.", "limits": "There is no silicon channel, gate metal or fixed charge, and the layer was put at the interface by hand. The potentials have no explicit long-range electrostatics. PET-MAD's energies favour large dipoles more than r²SCAN's do, so it probably exaggerates differences between layers. The slab's free faces can set its gap. The melt's height is fixed by an assumed volume for each oxide, which the added thickness mostly repeats.", "note": "This is one small glass. Its step scatters from glass to glass by 0.6 to 1.2 V, depending on the layer, so only the mean of many is a prediction. A state's shares are as the DFT code divides it among the atoms, and another division would give other shares.", "zero_of_the_shifts": "The blank only adds HfO₂ to HfO₂, which should shift nothing, yet its vacuum step lies 0.26 ± 0.05 V from that of the stack with no layer, for an unknown cause. So the zero of these shifts is unsure by about that much, and those from the blank were mostly more negative than the measured ones.", "threshold_shift_of_all_cells_V": {"mean": -0.837, "standard_error": 0.093, "cells": 128, "mean_from_the_stack_with_no_layer": -0.572}, "r2SCAN": {"vacuum_step_hafnia_less_silica_eV": -2.855, "slab_gap_eV": 2.265, "highest_filled_state_shares": {"Si": 0.06, "O": 0.93, "Hf": 0.0, "Ta": 0.0, "Cs": 0.01}, "lowest_empty_state_shares": {"Si": 0.01, "O": 0.38, "Hf": 0.05, "Ta": 0.56, "Cs": 0.0}, "threshold_shift_V": 0.454, "largest_force_left_eV_per_angstrom": 0.366, "dopants": {"Cs": {"effective_coordination_number": 8.04, "oxygen_bond_angstrom": 3.226, "share_of_its_oxygens_on_Si": 0.75, "share_of_its_oxygens_on_Hf": 0.19}, "Ta": {"effective_coordination_number": 4.55, "oxygen_bond_angstrom": 1.906, "share_of_its_oxygens_on_Si": 0.32, "share_of_its_oxygens_on_Hf": 0.41}}, "Si_O_Si_bridges": 45, "oxygens_on_one_Si": 7, "O_O_bonds": 0}, "structure_from_the_learned_potentials": {"cell_angstrom": [10.5, 10.5, 30.0], "elements": "Si O O O O O Si Si Si O O Si O O O O Si O Si O O Si Si O O O Si O O Si O O Si Si O Si O Si O O Si Si Si O O O O O Si O O O O O O O O O Si O O O Si O Si O Si O O O Si O Hf Hf Hf O O O O O O O O O O O O Hf Hf Hf O O Hf Hf Hf O Hf Hf O Hf Hf O O O O O Hf O O O Hf Hf O Hf O O O Hf O Hf O O O O O O O O Hf O O O O O O Hf Hf Hf O Hf O O O O O Ta O O Ta O O O O Ta O O Ta Cs Cs Ta O O O Ta O O O O", "tags": "111000101110100101011000000101000111100011001001010100101011011010010101222211222112211111121122212121211122111121112212211112222212212122211122111111111111111111111111", "positions_angstrom": [[9.521, 6.477, 11.056], [9.256, 5.318, 9.865], [2.863, 1.01, 12.316], [1.648, 9.165, 5.666], [3.771, 7.743, 5.288], [7.476, 1.032, 5.929], [3.164, 2.58, 12.312], [8.667, 5.42, 8.342], [8.162, 6.8, 13.934], [4.369, 9.451, 12.786], [6.748, 3.903, 10.614], [5.131, 8.196, 6.075], [10.025, 9.9, 12.56], [7.151, 5.95, 8.222], [3.136, 3.356, 7.231], [7.991, 7.163, 10.677], [9.757, 3.975, 6.32], [8.994, 6.181, 12.686], [4.71, 3.02, 7.203], [4.45, 2.827, 11.408], [1.714, 4.353, 9.364], [0.182, 9.459, 6.282], [2.316, 7.725, 5.984], [6.136, 0.165, 7.951], [9.752, 8.157, 5.944], [8.655, 4.036, 7.508], [6.038, 0.501, 6.391], [1.957, 9.381, 11.403], [9.465, 2.635, 5.514], [1.794, 4.764, 10.917], [4.958, 1.707, 6.265], [1.26, 6.576, 5.565], [10.224, 6.617, 6.13], [3.386, 10.145, 11.624], [3.212, 2.93, 13.961], [5.707, 2.806, 10.29], [9.48, 7.576, 17.319], [5.891, 5.716, 7.233], [1.317, 1.88, 8.533], [0.708, 3.971, 7.037], [5.717, 0.004, 9.541], [3.88, 6.815, 11.256], [0.189, 0.71, 8.692], [9.818, 6.382, 7.701], [8.179, 0.477, 14.08], [0.458, 9.828, 7.858], [9.933, 0.17, 5.566], [6.339, 1.254, 10.364], [9.016, 1.282, 6.282], [1.851, 3.406, 11.833], [6.062, 6.858, 6.059], [10.497, 0.198, 10.207], [9.345, 1.273, 7.903], [4.539, 5.926, 8.125], [3.524, 7.657, 9.938], [2.402, 7.455, 7.594], [6.383, 9.082, 9.908], [9.585, 5.311, 5.391], [0.34, 9.422, 11.215], [3.333, 5.337, 11.021], [4.741, 8.423, 7.646], [4.171, 10.384, 10.197], [8.608, 9.601, 13.299], [5.104, 2.772, 8.748], [6.859, 8.147, 11.104], [5.697, 9.625, 5.568], [1.774, 3.389, 8.102], [0.595, 5.676, 11.45], [5.662, 4.224, 6.633], [3.225, 7.225, 12.679], [3.788, 7.325, 8.401], [7.409, 9.172, 12.275], [4.445, 4.515, 24.272], [7.946, 9.767, 24.29], [6.195, 1.85, 23.176], [7.945, 0.735, 22.898], [2.732, 7.656, 20.967], [2.701, 4.753, 20.891], [6.197, 8.473, 24.66], [4.446, 3.262, 22.687], [7.949, 8.516, 22.705], [7.97, 6.84, 19.309], [9.658, 0.101, 17.458], [6.193, 5.662, 24.705], [6.192, 0.416, 24.712], [4.571, 2.207, 19.072], [6.162, 2.082, 21.034], [2.76, 6.145, 19.29], [4.606, 8.657, 20.584], [6.141, 5.935, 19.325], [6.167, 7.294, 21.05], [4.445, 0.734, 22.89], [9.932, 6.167, 18.924], [0.941, 3.623, 20.527], [4.445, 9.769, 24.287], [0.945, 0.736, 22.891], [0.945, 4.516, 24.278], [7.916, 3.358, 20.504], [4.448, 8.514, 22.704], [6.112, 0.802, 19.379], [7.944, 4.514, 24.276], [9.541, 4.594, 20.327], [2.695, 0.419, 24.708], [7.269, 4.218, 18.568], [6.294, 9.828, 20.833], [2.7, 2.15, 20.901], [2.697, 7.104, 23.185], [9.692, 3.223, 24.651], [0.938, 2.28, 18.956], [7.759, 2.864, 15.912], [4.435, 3.542, 20.598], [0.837, 8.664, 20.603], [9.698, 8.475, 24.661], [7.922, 8.471, 20.586], [9.803, 2.152, 21.055], [4.167, 10.226, 19.397], [7.946, 5.99, 22.892], [9.694, 1.853, 23.18], [4.386, 4.872, 19.037], [9.697, 7.106, 23.186], [2.697, 5.663, 24.705], [4.589, 7.372, 19.046], [1.04, 7.464, 19.041], [9.765, 7.334, 21.015], [8.037, 1.687, 19.288], [2.696, 3.223, 24.643], [0.941, 3.262, 22.694], [9.696, 0.418, 24.712], [2.695, 1.852, 23.174], [7.945, 3.263, 22.69], [2.976, 1.604, 16.88], [9.695, 5.663, 24.706], [0.947, 5.987, 22.891], [1.128, 4.971, 18.978], [0.946, 8.513, 22.704], [9.955, 0.925, 19.362], [0.945, 9.77, 24.286], [6.196, 7.105, 23.184], [6.194, 3.221, 24.645], [2.778, 1.219, 18.984], [6.249, 4.607, 20.855], [4.638, 4.022, 16.251], [4.447, 5.988, 22.887], [2.695, 8.475, 24.658], [6.59, 7.228, 13.847], [7.805, 4.604, 16.72], [2.929, 6.178, 17.144], [7.288, 9.607, 15.938], [7.045, 1.057, 15.639], [9.478, 4.901, 17.335], [8.896, 8.262, 14.26], [4.348, 5.865, 14.427], [4.517, 8.036, 15.582], [3.996, 2.462, 15.59], [1.378, 10.326, 19.601], [9.538, 9.789, 20.481], [4.771, 7.767, 13.727], [0.999, 6.182, 14.639], [9.009, 2.755, 11.686], [4.523, 6.148, 16.247], [5.397, 1.421, 14.817], [6.291, 5.997, 17.075], [6.295, 1.037, 17.326], [8.536, 9.143, 17.237], [7.461, 9.404, 18.734], [8.189, 5.694, 15.128], [10.317, 7.957, 10.82], [5.469, 7.244, 11.59]]}, "structure_after_r2SCAN": {"cell_angstrom": [10.5, 10.5, 30.0], "elements": "Si O O O O O Si Si Si O O Si O O O O Si O Si O O Si Si O O O Si O O Si O O Si Si O Si O Si O O Si Si Si O O O O O Si O O O O O O O O O Si O O O Si O Si O Si O O O Si O Hf Hf Hf O O O O O O O O O O O O Hf Hf Hf O O Hf Hf Hf O Hf Hf O Hf Hf O O O O O Hf O O O Hf Hf O Hf O O O Hf O Hf O O O O O O O O Hf O O O O O O Hf Hf Hf O Hf O O O O O Ta O O Ta O O O O Ta O O Ta Cs Cs Ta O O O Ta O O O O", "tags": "111000101110100101011000000101000111100011001001010100101011011010010101222211222112211111121122212121211122111121112212211112222212212122211122111111111111111111111111", "positions_angstrom": [[9.738, 6.532, 10.906], [9.35, 5.297, 9.842], [3.011, 1.034, 12.335], [1.648, 9.165, 5.666], [3.771, 7.743, 5.288], [7.476, 1.032, 5.929], [3.346, 2.601, 12.312], [8.667, 5.42, 8.342], [8.42, 6.86, 13.845], [4.574, 9.493, 12.736], [6.847, 3.974, 10.505], [5.131, 8.196, 6.075], [10.32, 9.66, 12.51], [7.151, 5.95, 8.222], [3.136, 3.356, 7.231], [8.23, 7.279, 10.501], [9.757, 3.975, 6.32], [9.254, 6.439, 12.552], [4.71, 3.02, 7.203], [4.611, 2.84, 11.391], [1.819, 4.335, 9.37], [0.182, 9.459, 6.282], [2.316, 7.725, 5.984], [6.136, 0.165, 7.951], [9.752, 8.157, 5.944], [8.655, 4.036, 7.508], [6.038, 0.501, 6.391], [2.161, 9.41, 11.326], [9.465, 2.635, 5.514], [1.97, 4.773, 10.897], [4.958, 1.707, 6.265], [1.26, 6.576, 5.565], [10.224, 6.617, 6.13], [3.556, 10.192, 11.611], [3.498, 2.974, 13.937], [5.819, 2.854, 10.233], [9.839, 7.507, 17.001], [5.891, 5.716, 7.233], [1.317, 1.88, 8.533], [0.708, 3.971, 7.037], [5.831, 0.064, 9.542], [4.075, 6.818, 11.225], [0.189, 0.71, 8.692], [9.818, 6.382, 7.701], [8.583, 0.518, 13.875], [0.458, 9.828, 7.858], [9.933, 0.17, 5.566], [6.496, 1.32, 10.32], [9.016, 1.282, 6.282], [2.029, 3.452, 11.871], [6.062, 6.858, 6.059], [10.583, 0.195, 10.217], [9.345, 1.273, 7.903], [4.539, 5.926, 8.125], [3.634, 7.674, 9.947], [2.402, 7.455, 7.594], [6.521, 9.16, 9.924], [9.585, 5.311, 5.391], [0.566, 9.371, 11.09], [3.509, 5.342, 11.002], [4.741, 8.423, 7.646], [4.306, 10.458, 10.187], [8.886, 9.582, 13.199], [5.104, 2.772, 8.748], [7.063, 8.165, 11.024], [5.697, 9.625, 5.568], [1.774, 3.389, 8.102], [0.765, 5.7, 11.378], [5.662, 4.224, 6.633], [3.447, 7.262, 12.647], [3.788, 7.325, 8.401], [7.652, 9.128, 12.249], [4.841, 4.512, 23.895], [8.341, 9.765, 23.913], [6.591, 1.848, 22.798], [8.341, 0.733, 22.52], [3.126, 7.65, 20.605], [3.067, 4.724, 20.549], [6.593, 8.471, 24.282], [4.842, 3.26, 22.31], [8.345, 8.514, 22.327], [8.37, 6.754, 19.006], [10.009, 0.037, 17.006], [6.589, 5.66, 24.327], [6.588, 0.414, 24.334], [4.89, 2.22, 18.756], [6.548, 2.053, 20.652], [3.109, 6.118, 18.973], [4.997, 8.641, 20.186], [6.532, 5.913, 19.013], [6.551, 7.299, 20.681], [4.841, 0.732, 22.513], [10.312, 6.14, 18.575], [1.289, 3.57, 20.162], [4.84, 9.767, 23.91], [1.341, 0.734, 22.513], [1.341, 4.514, 23.9], [8.298, 3.307, 20.132], [4.843, 8.512, 22.326], [6.432, 0.832, 18.969], [8.34, 4.512, 23.898], [9.909, 4.557, 19.996], [3.091, 0.417, 24.331], [7.619, 4.154, 18.286], [6.706, 9.807, 20.347], [3.045, 2.122, 20.563], [3.093, 7.102, 22.807], [10.088, 3.22, 24.273], [1.275, 2.242, 18.584], [8.148, 2.843, 15.624], [4.803, 3.549, 20.252], [1.215, 8.648, 20.23], [10.094, 8.473, 24.283], [8.32, 8.458, 20.154], [10.162, 2.1, 20.661], [4.523, 10.222, 19.049], [8.342, 5.988, 22.515], [10.09, 1.851, 22.802], [4.768, 4.882, 18.708], [10.092, 7.104, 22.808], [3.093, 5.661, 24.328], [4.976, 7.358, 18.655], [1.424, 7.438, 18.69], [10.162, 7.325, 20.648], [8.389, 1.623, 18.869], [3.092, 3.221, 24.265], [1.336, 3.26, 22.316], [10.092, 0.416, 24.334], [3.091, 1.85, 22.796], [8.34, 3.261, 22.313], [3.325, 1.531, 16.61], [10.091, 5.661, 24.328], [1.343, 5.985, 22.514], [1.492, 4.932, 18.657], [1.341, 8.511, 22.326], [10.305, 0.863, 18.918], [1.341, 9.767, 23.909], [6.592, 7.103, 22.806], [6.59, 3.219, 24.267], [3.117, 1.186, 18.645], [6.627, 4.582, 20.54], [5.064, 4.009, 16.063], [4.842, 5.986, 22.509], [3.091, 8.473, 24.28], [6.857, 7.249, 13.81], [8.163, 4.549, 16.45], [3.206, 6.092, 16.871], [7.422, 9.721, 15.691], [7.325, 1.091, 15.298], [9.85, 4.794, 17.054], [9.1, 8.34, 14.354], [4.678, 5.876, 14.276], [4.807, 8.03, 15.504], [4.455, 2.416, 15.437], [1.723, 10.286, 19.197], [9.918, 9.773, 20.098], [5.025, 7.807, 13.65], [1.312, 5.686, 14.449], [9.111, 2.828, 11.567], [4.863, 6.118, 16.094], [5.77, 1.49, 14.346], [6.697, 5.984, 16.818], [6.374, 1.234, 16.922], [8.928, 9.072, 16.679], [7.915, 9.248, 18.238], [8.56, 5.655, 14.896], [10.599, 7.94, 10.56], [5.688, 7.238, 11.527]]}, "run_times": ["melt and quench of 2 cells with the learned potential PET-MAD, 64 runs (168 atoms): 2,110 to 6,771 s each on 4 vCPUs (AMD EPYC, Intel Xeon).", "r²SCAN relaxation, 128 runs (168 atoms): 144 to 1,174 s each on 16 vCPUs (AMD EPYC, Intel Xeon).", "HSE06 single point, 4 runs (168 atoms): 467 to 1,101 s each on 16 vCPUs (AMD EPYC)."]}